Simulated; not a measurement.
{"formula": "La3Si2O8Cl", "space_group": "C2/c", "property": "electric field gradients and quadrupole couplings", "method": {"name": "r²SCAN", "program": "dft", "known_error": "In our tests on 74 crystals, 83 quadrupole couplings of various elements lay typically 10% from the measured ones, and within 25% four times in five, though small ones can be far off."}, "notes": ["The gradients are for atoms at rest. Vzz is the tensor's principal value of largest size. A coupling is the size of eQVzz/h, for the isotope's tabulated quadrupole moment Q (Stone, IAEA, INDC(NDS)-0833, 2021). A site's number counts its element's sites in the structure's order.", "The remaining notes are on the crystal's structure and ground state.", "The gap in r²SCAN is typically 20 to 30% too narrow, by our tests."], "structure": {"cell": {"a": 14.547, "b": 6.53, "c": 8.855, "beta": 98.39}, "sites": [["La", "4e", 0, 0.0676, 0.25], ["La", "8f", 0.1849, 0.3963, 0.67], ["Si", "8f", 0.1583, 0.0557, 0.0265], ["O", "8f", 0.0789, 0.1209, 0.5323], ["O", "8f", 0.145, 0.2354, 0.1467], ["O", "8f", 0.1545, 0.1175, 0.8486], ["O", "8f", 0.2412, 0.4435, 0.4187], ["Cl", "4e", 0, 0.5257, 0.25]], "relaxed_in": "r²SCAN", "starting_structure": "a measured one from the Crystallography Open Database"}, "values": {"sites": {"La1": {"Vzz_1e21_V_per_m2": 14.9, "asymmetry": 0.24, "isotope": "139La", "quadrupole_coupling_size_MHz": 74.4, "highest_NQR_line_MHz": 15.8}, "La2": {"Vzz_1e21_V_per_m2": 17.0, "asymmetry": 0.52, "isotope": "139La", "quadrupole_coupling_size_MHz": 84.9, "highest_NQR_line_MHz": 17.7}, "Si": {"Vzz_1e21_V_per_m2": -1.67, "asymmetry": 0.39}, "O1": {"Vzz_1e21_V_per_m2": 2.88, "asymmetry": 0.38, "isotope": "17O", "quadrupole_coupling_size_MHz": 1.78, "highest_NQR_line_MHz": 0.52}, "O2": {"Vzz_1e21_V_per_m2": 3.2, "asymmetry": 0.39, "isotope": "17O", "quadrupole_coupling_size_MHz": 1.98, "highest_NQR_line_MHz": 0.577}, "O3": {"Vzz_1e21_V_per_m2": 3.16, "asymmetry": 0.57, "isotope": "17O", "quadrupole_coupling_size_MHz": 1.96, "highest_NQR_line_MHz": 0.556}, "O4": {"Vzz_1e21_V_per_m2": 2.92, "asymmetry": 0.22, "isotope": "17O", "quadrupole_coupling_size_MHz": 1.81, "highest_NQR_line_MHz": 0.537}, "Cl": {"Vzz_1e21_V_per_m2": -2.8, "asymmetry": 0.13, "Vzz_axis": "at 84° to its shortest bond (to La)", "isotope": "35Cl", "quadrupole_coupling_size_MHz": 5.53, "highest_NQR_line_MHz": 2.77}}}, "ground_state": {"method": "r²SCAN", "program": "dft", "energy_above_hull_meV_per_atom": 0, "magnetic_order": "none"}, "notes_on_the_results": {"notes": ["By Löwdin's projections, Cl's p orbital along the axis of Vzz holds 1.88 electrons, and the two across it 1.78 each on average. These counts move charge from anions to cations, so they compare only between sites with like neighbours, and to about 0.03 electron. In our tests an imbalance of under 0.2 electron followed the gradient poorly."]}, "run_times": {"this_property": ["r²SCAN single point with electric field gradients (28 atoms, 100 k-points): 13 s on 16 vCPUs (AMD EPYC).", "r²SCAN single point (28 atoms, 100 k-points): 16 s on 16 vCPUs (AMD EPYC).", "Together these used 7.7 vCPU-minutes."]}}